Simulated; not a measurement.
{"formula": "CaTe2O5", "space_group": "P2_1/c", "property": "elastic stiffness", "method": {"name": "r²SCAN, from the stresses under strains of about 1% with the atoms relaxed, at 0 K", "program": "dft", "known_error": "In our tests of r²SCAN on semiconductors and insulators without moments, the bulk modulus was typically 6% from the measured one (167 crystals), and the shear modulus 4%, mostly too high (57)."}, "notes": ["The constants are the independent ones, in Voigt's notation, with x along a and y in the plane of a and b.", "The first three moduli are a polycrystal's, as Hill's means of Reuss's and Voigt's bounds, and they give the sound speeds and the Debye temperature. The hydrostatic bulk modulus is a single crystal's, in the limit of zero pressure. The minimum conductivity is Cahill's estimate of what vibrations alone would carry in the same solid fully disordered, at high temperature, and isn't the crystal's.", "An elastically stable crystal can still have unstable vibrations.", "The values leave out spin–orbit coupling.", "The remaining notes are on the crystal's structure and ground state.", "The gap in r²SCAN is typically 20 to 30% too narrow, by our tests."], "values": {"bulk_modulus_GPa": 31.6, "shear_modulus_GPa": 18.6, "young_modulus_GPa": 46.7, "poisson_ratio": 0.25, "elastically_stable": true, "elastic_constants_GPa": {"C11": 80.2, "C12": 5.8, "C13": 31.1, "C22": 58.7, "C23": 11.7, "C33": 65.0, "C44": 19.4, "C55": 27.1, "C66": 7.9, "C15": -19.5, "C25": -2.1, "C35": -3.8, "C46": 0.1}, "density_g_per_cm3": 4.56, "hydrostatic_bulk_modulus_GPa": 29.8, "bulk_modulus_bounds_GPa": [29.8, 33.5], "shear_modulus_bounds_GPa": [16.0, 21.2], "universal_anisotropy_index": 1.7, "bulk_over_shear_modulus": 1.7, "young_moduli_along_x_y_z_GPa": [53.7, 56.5, 50.7], "linear_compressibilities_along_x_y_z_per_TPa": [10.6, 14.7, 8.23], "longitudinal_sound_speed_km_per_s": 3.52, "transverse_sound_speed_km_per_s": 2.02, "mean_sound_speed_km_per_s": 2.25, "debye_temperature_K": 260, "minimum_lattice_thermal_conductivity_W_per_m_K": 0.63}, "structure": {"cell": {"a": 9.469, "b": 5.735, "c": 11.093, "beta": 114.76}, "sites": [["Ca", "4e", 0.0221, 0.2012, 0.1396], ["Te", "4e", 0.2612, 0.6809, 0.2215], ["Te", "4e", 0.3492, 0.143, 0.4901], ["O", "4e", 0.1171, 0.6428, 0.5866], ["O", "4e", 0.1391, 0.511, 0.2855], ["O", "4e", 0.2043, 0.522, 0.8453], ["O", "4e", 0.2253, 0.0883, 0.5977], ["O", "4e", 0.4779, 0.6066, 0.0909]], "relaxed_in": "r²SCAN", "starting_structure": "a measured one from the Crystallography Open Database"}, "ground_state": {"method": "r²SCAN", "program": "dft", "energy_above_hull_meV_per_atom": 0, "magnetic_order": "none"}, "run_times": {"this_property": ["r²SCAN relaxation in a fixed cell for the elastic constants, 9 runs (32 atoms, 36 k-points): from 26 s (5 steps) to 58 s (7 steps) on 16 vCPUs (AMD EPYC), summing to 6.1 min."]}}